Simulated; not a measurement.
{"formula": "ZrS2", "space_group": "P-3m1", "property": "the optical frequencies, with the atoms that move in each", "method": {"name": "lattice dynamics at Γ, starting from the crystal as relaxed in optB86b-vdW", "program": "VASP 6.6.1", "run_in": "optB86b-vdW", "as_run": ["VASP calculated the vibrations at Γ from displacements in optB86b-vdW, for the relaxed crystal."], "in_general": "The harmonic frequencies at the zone centre of the primitive cell are calculated in the ground state's own method and magnetic order, for a metal or an insulator. They leave out the longitudinal shift, anharmonicity and the rest of the zone, so they can't show that a crystal is stable. Against 15 or more crystals' measurements, r²SCAN's and HSE06's highest frequency was typically 2 or 3% off, more if soft. Our DFT code gives the force constants, or VASP the forces on displaced atoms, from which our own scripts take them. The scripts impose the crystal's symmetry and the acoustic sum rule, and find the modes."}, "notes": ["VASP calculated the vibrations at Γ from displacements in optB86b-vdW, for the relaxed crystal."], "structure": {"cell": {"a": 3.653, "c": 5.829}, "sites": [["Zr", "1a", 0, 0, 0], ["S", "2d", "1/3", "2/3", 0.2504]], "relaxed_in": "optB86b-vdW", "starting_structure": "a calculated one from the Materials Project"}, "values": {"lowest_optical_vibration_at_Γ_in_cm⁻¹": 156, "highest_vibration_at_Γ_without_the_longitudinal_shift_in_cm⁻¹": 321}, "notes_on_the_results": {"notes": ["Optical vibrations at Γ in cm⁻¹, each with the element that has the largest share of its kinetic energy: 156 (×2, 59% S), 249 (×2, 100% S), 316 (100% S), 321 (59% S). In a polar crystal these are the transverse frequencies.", "Each element's frequency in cm⁻¹, if one of its atoms moved in every primitive cell, all in step, with the other atoms held, as a root mean square over sites and directions: Zr 144 and S 228. That leaves out the forces between an atom and its own copies, the nearest 3.7 Å away, so an atom that moved alone could be far faster. The root mean square of all the frequencies at Γ, with the three acoustic ones as zero, is 204 cm⁻¹."]}, "run_times": {"this_calculation": ["VASP, optB86b-vdW forces in one displaced cell for Γ phonons, 3 runs (3 atoms, 450 k-points): 51 to 69 s each on 16 vCPUs (AMD EPYC), summing to 3.0 min."]}}